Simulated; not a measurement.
{"formula": "Rb3Ag2SrF9", "space_group": "C2/m", "property": "effective masses", "method": {"name": "r²SCAN without spin–orbit coupling or phonons, as the bare bands' conductivity masses, averaged over each edge's carriers at 300 K", "program": "The DFT code and BoltzTraP2 26.3.1"}, "notes": ["A carrier's mass is the harmonic mean over directions.", "The distance to the next band is the least at one k-point, among the states within 0.1 eV of the edge.", "The moments are held in their order, which a real crystal may have lost at 300 K. Another order, even of nearly the same energy, can halve or double a heavy mass.", "The remaining notes are on the crystal's structure and ground state.", "r²SCAN can choose the wrong magnetic order, or give one to a crystal that really has none."], "caution": "Some of these results are doubtful; see the notes after them.", "structure": {"cell": {"a": 10.848, "b": 6.326, "c": 7.861, "beta": 90.87}, "sites": [["Rb", "2a", 0, 0, 0], ["Rb", "4i", 0.3349, 0, 0.3115], ["Ag", "4i", 0.3325, 0, 0.8445], ["Sr", "2c", 0, 0, 0.5], ["F", "2b", 0, 0.5, 0], ["F", "4e", 0.25, 0.25, 0], ["F", "4i", 0.1644, 0, 0.6967], ["F", "8j", 0.0902, 0.2554, 0.3246]], "relaxed_in": "r²SCAN", "starting_structure": "a calculated one from the Alexandria database"}, "values": {"electron_mass_mₑ": 4.4, "electron_masses_by_direction_mₑ": {"at 13° from the normal to the bc plane": 2.1, "along b": 6.9, "at 13° from c": 14}, "electron_density_of_states_mass_mₑ": 6.3, "effective_density_of_conduction_states_at_300_K_per_cm3": 4e+20, "distance_to_the_next_conduction_band_of_its_spin_eV": 0.0, "hole_mass_mₑ": 2.7, "hole_masses_by_direction_mₑ": {"at 8° from the normal to the bc plane": 1.5, "along b": 3.0, "at 8° from c": 9.6}, "hole_density_of_states_mass_mₑ": 4.5, "effective_density_of_valence_states_at_300_K_per_cm3": 2.4e+20, "distance_to_the_next_valence_band_of_its_spin_eV": 0.14}, "ground_state": {"method": "r²SCAN", "program": "dft", "energy_above_hull_meV_per_atom": 54, "magnetic_order": "antiferromagnetic"}, "notes_on_the_results": {"notes": ["The gap of these bands, 0.31 eV, is well under HSE06's, 0.80, so their edges may be other states than the real ones, or have other shapes.", "The magnetic cell is twice as large as the crystal's primitive cell. That folds the bands, so the next band can be the same one, brought from another wavevector.", "The remaining notes are on the crystal's structure and ground state.", "The crystal's relaxation began in space group P-3m1 with 15 atoms in the primitive cell, and didn't keep that symmetry.", "Without a U, the gap in r²SCAN of a compound with moments on an open d shell can be several times too narrow."], "on_the_method": {"known_error": "We have no test on magnets or on bands as narrow as its electrons', whose masses depend strongly on the functional, and whose real carriers often hop as small polarons."}}, "run_times": {"this_property": ["r²SCAN single point with band energies, 6 runs (30 atoms, 256 k-points, spin-polarised): from 84 s (bands at 33 k-points) to 4.1 min (bands at 320 k-points) on 16 vCPUs (Intel Xeon), summing to 18 min.", "BoltzTraP2, band interpolation and Boltzmann transport (30 atoms, 8 bands, 487 irreducible k-points): 4 s on 4 vCPUs (AMD EPYC).", "Together these used 4.8 vCPU-hours."]}}